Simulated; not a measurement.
{"fragment": "Si2H6", "formula": "Si2H6", "covered_by": "Si*, 8 in the cell, or 5.9 a nm²", "face": "Ru(10-15)", "about": "Part of a network of reactions for the thermal atomic layer deposition of Ru on itself. The slab was cut from the crystal at rev-vdW-DF2's lattice (a = 2.711, c = 4.276 Å), and is 7.2 Å thick, with its lowest 50% of atoms held. It has narrow (0001) terraces, between steps of both close-packed sorts. In rev-vdW-DF2's tests of this slab with Cl, CO and an adatom, a finer k-mesh than the energies' moved an energy of adsorption by up to 0.01 eV (0.6%), a wider cell (where the site was the same) by 0.01 eV (0.6%), and more held layers by 0.13 eV (7.0%), where the percentages are of those energies' mean size.", "method": "Plane-wave PAW DFT in our DFT code. rev-vdW-DF2 made the structures and vibrations, from starts that learned potentials proposed, and r²SCAN+rVV10, optB88-vdW and RPBE are single points on those structures. optB88-vdW is close kin to rev-vdW-DF2, so their agreement shows little. RPBE has no dispersion, so it binds large fragments too weakly, to the slab and to each other. A star marks what is adsorbed. Energies are electronic, with no zero-point energy unless they say so. PET-MAD ran with D3 dispersion. The slab is Ru80, with its lowest 40 atoms held, in a cell of 1.35 nm² by 25 Å, with a dipole correction. Its k-mesh is 2×2 shifted for structures and 3×3 for energies, which are extrapolated from a Gaussian smearing of 0.2 eV. Each energy had a search for lower electronic states. rev-vdW-DF2's also tested for a magnet, and the other methods have spin only where it found one. In a bond or a structure the slab's atoms are marked (s) and the layer's (l), and z is from the slab's highest atom under the layer alone. Atoms count as bonded within 1.22 times the sum of their covalent radii plus 0.1 Å, and hollows of different stacking aren't told apart. Wavenumbers are with the slab held still, so by the reduced mass the stretch of a bond to one of its atoms is too low, by up to about half where that atom is much the lighter. The layer is held still too, so the stretch of a heavy atom's bond to one of its light atoms can be several times too low. The layer serves as the surface. Its atoms stay near their places in the lowest arrangement found in which all touch the slab, and none of the slab's moves by over about 1.8 Å. Each energy is taken against that layer alone. Whatever the equation names is added to the whole layer. Whether such a layer would form, or last at a process's temperature, isn't tested here.", "the_layer_alone_in_rev-vdW-DF2": {"copies_by_their_bonds": {"Si to 5 Ru": 8}, "contacts_of_bonding_length_between_copies": {"Si–Si": 8}}, "known_errors": ["Against 9 binding energies of H, O and small molecules on Ru, Rh and Ir, derived from measurements, the mean absolute error was 0.33 eV (29% of the mean size) in rev-vdW-DF2, 0.49 (43%) in r²SCAN+rVV10, 0.33 (29%) in optB88-vdW and 0.29 (25%) in RPBE. In rev-vdW-DF2, all of them were too strong. RPBE's error is mostly that of NH₃ and two alkanes, which it binds too weakly or not at all. In rev-vdW-DF2, 7 differences between them of over 0.2 eV (0.61 on average) were 25% off, and 100% had the right sign. So rev-vdW-DF2 missed our pass mark (0.2 eV and 25%, with differences under 50% off and 85% right in sign). Trends between faces are barely tested. No measured case had a halogen, a precursor or a large ligand, or was on Mo or a compound.", "That check is of clean faces. Among spectators only two values were checked, water's binding among O on Ru and CO's barrier to burning among O on Rh (with 0.44 of a layer, against the measured 0.5), and the mean absolute error was 0.18 eV (20% of the mean size) in rev-vdW-DF2, 0.33 (37%) in r²SCAN+rVV10, 0.18 (21%) in optB88-vdW and 0.27 (30%) in RPBE. These are too few for a pass.", "A lower arrangement may exist. A fragment that is no step's reactant has seldom had such a start.", "Of 161 random states and tops on covered faces, a search twice as long from another seed found one lower by over 0.1 eV for 29 (18%), by 1.12 eV at most, and only a higher one for 25. It found one for 1 of the 2 that had none.", "In 14 random cases with no spin in the narrower cells, VASP's r²SCAN+rVV10 gave the saddles' heights over their two ends within 0.008 eV of this program's on average (1.0% of their mean size), and 0.04 eV at worst."], "search": "The learned potential PET-MAD relaxed 40 starts, and then 16 changes to the lowest. The starts brought the free molecule down onto the layer, and as that could bond its centre to the surface, 24 more were docked. Another learned potential relaxed the lowest again, with more starts. DFT relaxed 4 of the proposed structures. The given state is from one that was taken from the path of a step.", "reaction": "Si2H6(g) → Si2H6*", "in_rev-vdW-DF2": {"bonded": "Si to 2 Ru (×2); H to 1 Ru (×2)", "bonds_to_the_slab_Å": {"Si1–Ru(s)": [2.41, 2.45], "H2–Ru(s)": [1.7], "Si5–Ru(s)": [2.41, 2.45], "H8–Ru(s)": [1.7]}, "own_bonds_Å": {"Si1–H2": 1.79, "Si1–H3": 1.5, "Si1–H4": 1.5, "Si1–Si5": 2.85, "Si5–H6": 1.5, "Si5–H7": 1.5, "Si5–H8": 1.8}, "bader_charge_e": 0.31, "bader_charges_e": {"Si1": 1.8, "H2": -0.35, "H3": -0.65, "H4": -0.65, "Si5": 1.8, "H6": -0.65, "H7": -0.65, "H8": -0.35}, "work_function_eV": {"the_layer_alone": 4.97, "with_it": 4.94}, "wavenumbers_cm-1": "95 110 164 241 303 306 337 346 506 511 578 585 636 655 798 810 941 956 1680 1686 2088 2097 2111 2119", "structure_Å": "Si1 0.00 0.00 2.00; H2 -0.16 1.73 1.55; H3 -0.90 0.00 3.20; H4 1.38 0.15 2.56; Si5 0.31 -2.83 2.00; H6 1.69 -2.69 2.56; H7 -0.57 -3.02 3.20; H8 0.51 -4.56 1.55; Ru(s) -0.56 -1.49 0.19; Ru(s) -0.87 1.25 0.08; Ru(s) -0.28 -4.24 0.09"}, "notes": ["On the clean face it relaxed to SiHSiH* + 4 H*."], "doubts": ["Some of these results are doubtful; see the notes after them."], "notes_on_the_results": {"doubts": ["In rev-vdW-DF2 2 of 4 starts of Si2H6* didn't stay as they were. The lowest of those became SiH3SiH2* + H*, 0.97 eV above the given state, which may be short-lived.", "On PET-MAD 34 of 40 starts of Si2H6* broke up, so it may split as it lands. Its state is only the lowest that stayed whole."]}, "run_times": ["a search for a fragment's layers with the learned potential PET-MAD (112 atoms): 3,566 s on 16 vCPUs (AMD EPYC).", "anneals by molecular dynamics, and relaxations with a learned potential, and not DFT (88 atoms): 108 s on one shared H100.", "relaxations with a learned potential, and not DFT, 2 runs (88 to 96 atoms): 2 to 40 s each on one shared H100.", "rev-vdW-DF2 relaxation of a slab in our DFT code, 6 runs (88 to 96 atoms): 86 to 1,523 s each on 16 vCPUs (AMD EPYC, Intel Xeon).", "rev-vdW-DF2 single point on a slab in our DFT code, with a search for lower electronic states, 3 runs (88 to 96 atoms): 53 to 984 s each on 16 vCPUs (AMD EPYC, Intel Xeon).", "a search for a fragment's poses with the learned potential PET-MAD (96 atoms): 426 s on 16 vCPUs (AMD EPYC).", "r²SCAN+rVV10 single point on a slab in our DFT code, with a search for lower electronic states, 2 runs (88 to 96 atoms): 235 to 314 s each on 16 vCPUs (AMD EPYC).", "optB88-vdW single point on a slab in our DFT code, with a search for lower electronic states, 2 runs (88 to 96 atoms): 88 s each on 16 vCPUs (AMD EPYC).", "RPBE single point on a slab in our DFT code, with a search for lower electronic states, 2 runs (88 to 96 atoms): 58 to 145 s each on 16 vCPUs (AMD EPYC, Intel Xeon).", "rev-vdW-DF2 force constants of an adsorbate by finite differences in our DFT code, 2 runs (96 atoms): 515 to 742 s each on 16 vCPUs (AMD EPYC)."]}